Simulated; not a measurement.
{"material": "Pm-3m LuMg(100) on I4/mmm VNi₃(001)", "family": "joints between two conductors", "design": {"substrate": "VNi3", "film": "LuMg", "fit": 1}, "method": "One abrupt interface between two stoichiometric slabs in vacuum, at 0 K, with the film strained to the substrate. Indices are on the axes of each space group's standard setting. Each crystal was relaxed beforehand in r²SCAN+rVV10 in VASP. The learned potential PET-MAD ranked its faces and endings, and with D3 chose the arrangement, and but for magnetic metals and some other magnets set the film's thinning and inner displacements and each slab's far face, which DFT holds as they are. r²SCAN+rVV10 in our DFT code (PAW, 480 eV, dipole correction) relaxed up to 6 Å on each side of the interface, and the same atoms of each slab alone, for up to three pairs of endings. The values are those of the pair with the highest work of separation less the cost of its two cuts, which is the potential's less what the bare slabs gain in DFT.", "check_against_measurements": {"summary": "The works were compared with published values for 30 pairs. The 6 pairs of solid elements, whose values rest on estimated surface energies, were 0.27 J/m² off (root mean square), but the 24 of a metal on a carbide, nitride or boride, mostly measured as liquid drops and then raised by 28% (the median by which the solid metals' calculated surface energies exceed their liquids' measured surface tensions), were 1.3 J/m² too high on average, and their differences hardly beat predicting none (1.15 against 1.26 J/m²). The work functions of 41 faces, nearly all of elements, were 0.31 eV off, and 0.11 eV too low on average. Works between other compounds, and the distance, are unchecked. About a fifth of the library was added after this comparison: most of its magnets, ordered alloys and semimetals, every crystal of over 24 atoms, and those with Pr, Nd or a noble gas.", "properties": {"work of separation": {"bar": "missed, with an error in a change of 1.18 J/m², against a bar of 0.45 and 1.44 for predicting no change", "least_change_taken_as_resolved": "1.45 J/m²"}, "contact potential": {"bar": "missed, with an error in a change of 0.41 eV, against a bar of 0.30 and 0.82 for predicting no change", "least_change_taken_as_resolved": "0.45 eV"}}}, "known_limit": "Where our DFT code holds a lanthanide's 4f shell in the core, it uses pslibrary's PAW files with an added f projector. That projector was set by agreement with VASP, so a repeat in VASP isn't wholly independent.", "warnings": ["The 4f electrons of Lu are held in the core, as for a trivalent atom, by pslibrary's PAW files with an added f projector that was set by agreement with VASP.", "Nothing tests how far the two crystals would react in time, or whether this interface could be grown. Other faces, endings or oxygen contents can give very different values."], "substrate": {"formula": "VNi3", "space_group": "I4/mmm", "lattice_lengths_A": [3.484, 3.484, 7.109], "face": "(001)", "cells_in_the_ending": 1, "outer_planes_before_relaxing": "Ni₂, VNi at 1.8 Å", "on_the_relaxed_bare_face": "each element's outermost atom lies at a depth of 0.0 Å for Ni and 1.7 Å for V", "bare_work_function_eV": 4.6}, "film": {"formula": "LuMg", "space_group": "Pm-3m", "lattice_lengths_A": [3.71, 3.71, 3.71], "face": "(100)", "cells_in_the_ending": 1, "outer_planes_before_relaxing": "Lu, Mg at 1.9 Å", "on_the_relaxed_bare_face": "each element's outermost atom lies at a depth of 0.0 Å for Lu and 1.8 Å for Mg", "note": "The lattice lengths are the unstrained crystal's, and the bare levels the strained film's.", "bare_work_function_eV": 3.24}, "fit": "8 cells of LuMg(100) on 9 of VNi₃(001), with [01-1] along [100], in 109.2 Å² and 208 atoms; the film is strained by −0.4% and −0.4% in the plane and +0.5% along its normal", "values": {"work_of_separation_J_per_m2": 3.94, "shortest_distance_across_A": 2.4, "contact_potential_eV": -1.36}, "standard_errors": {}, "definitions": {"work_of_separation_J_per_m2": "The energy to part the interface into two relaxed slabs, with the film still strained.", "shortest_distance_across_A": "The shortest distance between an atom of the substrate and one of the film.", "contact_potential_eV": "The film's work function less the substrate's, on the bare faces that join."}, "search": ["the learned potential PET-MAD, with D3's dispersion, relaxed 32 placings of 4 pairs of endings, and has a work of separation of 3.88 J/m² for this one", "VNi₃ ends, before relaxing and in one cell of its face, in Ni₂, VNi at 1.8 Å", "LuMg ends, before relaxing and in one cell of its face, in Lu, Mg at 1.9 Å"], "other_endings": ["in the same DFT with VNi₃ ending in VNi, Ni₂ at 1.8 Å, which ranks 0.60 J/m² behind: contact potential −1.60 eV and work of separation 3.33 J/m², with a bare work function of 4.84 eV for VNi₃ and Lu–Ni nearest across (its joined cell's furthest atom, of V, moved 0.36 Å)", "in the same DFT with LuMg ending in Mg, Lu at 1.9 Å, which ranks 1.04 J/m² behind: contact potential −1.06 eV and work of separation 2.91 J/m², with a bare work function of 3.53 eV for LuMg and Mg–Ni nearest across (its joined cell's furthest atom, of Lu, moved 1.28 Å; less sure, for a rearranged joined cell)"], "bonding": "shortest distance across 2.40 Å (Lu–Ni, the film's atom first); contacts within 1.17 times their covalent radii and 0.7 Å of both atoms' shortest: Lu–Ni 29.3 per nm² at 2.40–3.04 Å", "structure": {"cell_A": [[10.452, 0.0, 0.0], [0.0, 10.452, 0.0], [0.0, 0.0, 40.96]], "symbols": "V Ni Ni Ni V Ni Ni Ni V Ni Ni Ni V Ni Ni Ni V Ni Ni Ni V Ni Ni Ni V Ni Ni Ni V Ni Ni Ni V Ni Ni Ni V Ni Ni Ni V Ni Ni Ni V Ni Ni Ni V Ni Ni Ni V Ni Ni Ni V Ni Ni Ni V Ni Ni Ni V Ni Ni Ni V Ni Ni Ni V Ni Ni Ni V Ni Ni Ni V Ni Ni Ni V Ni Ni Ni V Ni Ni Ni V Ni Ni Ni V Ni Ni Ni V Ni Ni Ni V Ni Ni Ni V Ni Ni Ni V Ni Ni Ni V Ni Ni Ni V Ni Ni Ni V Ni Ni Ni V Ni Ni Ni V Ni Ni Ni V Ni Ni Ni V Ni Ni Ni Mg Lu Mg Lu Mg Lu Mg Lu Mg Lu Mg Lu Mg Lu Mg Lu Mg Lu Mg Lu Mg Lu Mg Lu Mg Lu Mg Lu Mg Lu Mg Lu Mg Lu Mg Lu Mg Lu Mg Lu Mg Lu Mg Lu Mg Lu Mg Lu Mg Lu Mg Lu Mg Lu Mg Lu Mg Lu Mg Lu Mg Lu Mg Lu", "substrate_atoms": 144, "positions_from_the_learned_potential_A": [[0.0, 0.0, 6.77], [1.74, 1.74, 6.82], [0.0, 1.74, 8.53], [1.74, 10.45, 8.53], [1.74, 1.74, 10.33], [0.0, 0.0, 10.31], [1.74, 0.0, 12.08], [0.0, 1.74, 12.08], [0.0, 0.0, 13.86], [1.74, 1.74, 13.86], [10.45, 1.74, 15.64], [1.73, 0.01, 15.63], [1.69, 1.74, 17.46], [10.45, 0.05, 17.49], [1.78, 10.45, 19.17], [0.02, 1.74, 19.49], [0.0, 3.49, 6.77], [1.74, 5.23, 6.82], [0.0, 5.23, 8.53], [1.74, 3.48, 8.53], [1.74, 5.23, 10.33], [0.0, 3.49, 10.31], [1.74, 3.48, 12.08], [0.0, 5.23, 12.08], [0.0, 3.48, 13.86], [1.74, 5.23, 13.86], [0.0, 5.2, 15.62], [1.73, 3.47, 15.63], [1.77, 5.21, 17.39], [10.45, 3.43, 17.5], [1.79, 3.49, 19.18], [10.44, 5.29, 18.98], [0.0, 6.97, 6.77], [1.74, 8.71, 6.82], [0.0, 8.71, 8.53], [1.74, 6.97, 8.53], [1.74, 8.71, 10.33], [0.0, 6.97, 10.31], [1.74, 6.97, 12.08], [0.0, 8.71, 12.08], [0.0, 6.97, 13.86], [1.74, 8.71, 13.86], [0.0, 8.73, 15.62], [1.77, 6.97, 15.62], [1.77, 8.72, 17.38], [0.01, 6.96, 17.28], [1.67, 6.97, 19.03], [10.44, 8.65, 18.97], [3.49, 0.0, 6.77], [5.23, 1.74, 6.82], [3.48, 1.74, 8.53], [5.23, 10.45, 8.53], [5.22, 1.74, 10.33], [3.48, 0.0, 10.31], [5.23, 0.0, 12.08], [3.48, 1.74, 12.08], [3.48, 0.0, 13.86], [5.23, 1.74, 13.86], [3.46, 1.74, 15.62], [5.23, 10.42, 15.62], [5.24, 1.74, 17.26], [3.46, 10.42, 17.36], [5.21, 0.07, 18.98], [3.54, 1.74, 18.93], [3.49, 3.49, 6.77], [5.23, 5.23, 6.82], [3.48, 5.23, 8.53], [5.23, 3.48, 8.53], [5.22, 5.23, 10.33], [3.48, 3.49, 10.31], [5.23, 3.48, 12.08], [3.48, 5.23, 12.08], [3.48, 3.48, 13.86], [5.23, 5.23, 13.86], [3.5, 5.24, 15.63], [5.23, 3.51, 15.62], [5.22, 5.27, 17.49], [3.46, 3.52, 17.36], [5.22, 3.42, 18.97], [3.48, 5.18, 19.22], [3.49, 6.97, 6.77], [5.23, 8.71, 6.82], [3.48, 8.71, 8.53], [5.23, 6.97, 8.53], [5.22, 8.71, 10.33], [3.48, 6.97, 10.31], [5.23, 6.97, 12.08], [3.48, 8.71, 12.08], [3.48, 6.97, 13.86], [5.23, 8.71, 13.86], [3.5, 8.69, 15.63], [5.22, 6.97, 15.64], [5.22, 8.66, 17.5], [3.53, 6.97, 17.52], [5.25, 6.96, 19.5], [3.47, 8.76, 19.23], [6.97, 0.0, 6.77], [8.71, 1.74, 6.82], [6.97, 1.74, 8.53], [8.71, 10.45, 8.53], [8.71, 1.74, 10.33], [6.97, 0.0, 10.31], [8.71, 0.0, 12.08], [6.97, 1.74, 12.08], [6.97, 0.0, 13.86], [8.71, 1.74, 13.86], [7.0, 1.74, 15.62], [8.72, 0.02, 15.63], [8.75, 1.74, 17.52], [6.99, 10.44, 17.39], [8.69, 10.42, 19.21], [6.9, 1.74, 19.02], [6.97, 3.49, 6.77], [8.71, 5.23, 6.82], [6.97, 5.23, 8.53], [8.71, 3.48, 8.53], [8.71, 5.23, 10.33], [6.97, 3.49, 10.31], [8.71, 3.48, 12.08], [6.97, 5.23, 12.08], [6.97, 3.48, 13.86], [8.71, 5.23, 13.86], [6.95, 5.23, 15.63], [8.72, 3.46, 15.63], [8.69, 5.19, 17.36], [7.0, 3.5, 17.39], [8.68, 3.51, 19.22], [7.0, 5.21, 19.17], [6.97, 6.97, 6.77], [8.71, 8.71, 6.82], [6.97, 8.71, 8.53], [8.71, 6.97, 8.53], [8.71, 8.71, 10.33], [6.97, 6.97, 10.31], [8.71, 6.97, 12.08], [6.97, 8.71, 12.08], [6.97, 6.97, 13.86], [8.71, 8.71, 13.86], [6.95, 8.7, 15.63], [8.69, 6.97, 15.62], [8.69, 8.74, 17.35], [6.91, 6.97, 17.46], [8.76, 6.97, 18.93], [7.0, 8.73, 19.17], [0.12, 1.72, 34.19], [0.12, 4.33, 32.28], [0.12, 1.72, 30.42], [0.12, 4.33, 28.6], [0.12, 1.72, 26.74], [0.12, 4.35, 24.92], [0.12, 1.72, 23.19], [0.1, 4.18, 21.2], [5.34, 1.72, 34.19], [5.34, 4.33, 32.28], [5.34, 1.72, 30.42], [5.34, 4.33, 28.6], [5.34, 1.72, 26.74], [5.34, 4.32, 24.92], [5.34, 1.72, 23.05], [5.35, 4.46, 21.19], [7.96, 9.56, 34.19], [7.96, 1.72, 32.28], [7.96, 9.56, 30.42], [7.96, 1.72, 28.6], [7.96, 9.56, 26.74], [7.94, 1.72, 24.92], [7.96, 9.56, 23.12], [8.08, 1.72, 21.2], [0.12, 6.94, 34.19], [0.12, 9.56, 32.28], [0.12, 6.95, 30.42], [0.12, 9.56, 28.6], [0.12, 6.95, 26.74], [0.12, 9.54, 24.91], [0.12, 6.95, 23.05], [0.11, 9.71, 21.19], [2.73, 9.56, 34.19], [2.73, 1.72, 32.28], [2.73, 9.56, 30.42], [2.73, 1.72, 28.6], [2.73, 9.56, 26.74], [2.74, 1.72, 24.91], [2.73, 9.56, 23.11], [2.6, 1.72, 21.18], [5.34, 6.94, 34.19], [5.34, 9.56, 32.28], [5.34, 6.95, 30.42], [5.34, 9.56, 28.6], [5.34, 6.95, 26.74], [5.34, 9.58, 24.91], [5.35, 6.95, 23.19], [5.35, 9.44, 21.19], [7.96, 4.33, 34.19], [7.96, 6.95, 32.28], [7.96, 4.33, 30.42], [7.96, 6.95, 28.6], [7.96, 4.33, 26.74], [7.97, 6.95, 24.91], [7.95, 4.34, 23.12], [7.8, 6.95, 21.19], [2.73, 4.33, 34.19], [2.73, 6.95, 32.28], [2.73, 4.33, 30.42], [2.73, 6.95, 28.6], [2.73, 4.33, 26.74], [2.71, 6.95, 24.92], [2.73, 4.33, 23.11], [2.89, 6.95, 21.2]], "relaxed_positions_A": [[0.0, 0.0, 6.77], [1.74, 1.74, 6.82], [0.0, 1.74, 8.53], [1.74, 10.45, 8.53], [1.74, 1.74, 10.33], [0.0, 0.0, 10.31], [1.74, 0.0, 12.08], [0.0, 1.74, 12.08], [0.0, 0.0, 13.86], [1.74, 1.74, 13.86], [10.45, 1.74, 15.64], [1.73, 0.01, 15.62], [1.71, 1.74, 17.47], [10.45, 0.05, 17.48], [1.77, 10.45, 19.18], [0.02, 1.74, 19.49], [0.0, 3.49, 6.77], [1.74, 5.23, 6.82], [0.0, 5.23, 8.53], [1.74, 3.48, 8.53], [1.74, 5.23, 10.33], [0.0, 3.49, 10.31], [1.74, 3.48, 12.08], [0.0, 5.23, 12.08], [0.0, 3.48, 13.86], [1.74, 5.23, 13.86], [0.0, 5.21, 15.62], [1.73, 3.48, 15.62], [1.76, 5.22, 17.39], [10.45, 3.43, 17.49], [1.78, 3.48, 19.18], [10.43, 5.28, 18.99], [0.0, 6.97, 6.77], [1.74, 8.71, 6.82], [0.0, 8.71, 8.53], [1.74, 6.97, 8.53], [1.74, 8.71, 10.33], [0.0, 6.97, 10.31], [1.74, 6.97, 12.08], [0.0, 8.71, 12.08], [0.0, 6.97, 13.86], [1.74, 8.71, 13.86], [0.0, 8.73, 15.62], [1.76, 6.97, 15.62], [1.76, 8.72, 17.38], [0.01, 6.97, 17.29], [1.68, 6.97, 19.03], [10.44, 8.66, 18.98], [3.49, 0.0, 6.77], [5.23, 1.74, 6.82], [3.48, 1.74, 8.53], [5.23, 10.45, 8.53], [5.22, 1.74, 10.33], [3.48, 0.0, 10.31], [5.23, 0.0, 12.08], [3.48, 1.74, 12.08], [3.48, 0.0, 13.86], [5.23, 1.74, 13.86], [3.46, 1.74, 15.62], [5.23, 10.42, 15.62], [5.24, 1.74, 17.23], [3.46, 10.41, 17.37], [5.22, 0.08, 18.99], [3.56, 1.74, 18.94], [3.49, 3.49, 6.77], [5.23, 5.23, 6.82], [3.48, 5.23, 8.53], [5.23, 3.48, 8.53], [5.22, 5.23, 10.33], [3.48, 3.49, 10.31], [5.23, 3.48, 12.08], [3.48, 5.23, 12.08], [3.48, 3.48, 13.86], [5.23, 5.23, 13.86], [3.49, 5.24, 15.63], [5.23, 3.51, 15.62], [5.22, 5.25, 17.49], [3.46, 3.52, 17.37], [5.22, 3.41, 18.97], [3.48, 5.18, 19.22], [3.49, 6.97, 6.77], [5.23, 8.71, 6.82], [3.48, 8.71, 8.53], [5.23, 6.97, 8.53], [5.22, 8.71, 10.33], [3.48, 6.97, 10.31], [5.23, 6.97, 12.08], [3.48, 8.71, 12.08], [3.48, 6.97, 13.86], [5.23, 8.71, 13.86], [3.49, 8.69, 15.63], [5.22, 6.97, 15.64], [5.22, 8.68, 17.5], [3.53, 6.97, 17.51], [5.25, 6.96, 19.49], [3.48, 8.75, 19.23], [6.97, 0.0, 6.77], [8.71, 1.74, 6.82], [6.97, 1.74, 8.53], [8.71, 10.45, 8.53], [8.71, 1.74, 10.33], [6.97, 0.0, 10.31], [8.71, 0.0, 12.08], [6.97, 1.74, 12.08], [6.97, 0.0, 13.86], [8.71, 1.74, 13.86], [7.0, 1.74, 15.62], [8.72, 0.02, 15.62], [8.73, 1.74, 17.52], [7.0, 10.43, 17.39], [8.69, 10.42, 19.21], [6.89, 1.74, 19.02], [6.97, 3.49, 6.77], [8.71, 5.23, 6.82], [6.97, 5.23, 8.53], [8.71, 3.48, 8.53], [8.71, 5.23, 10.33], [6.97, 3.49, 10.31], [8.71, 3.48, 12.08], [6.97, 5.23, 12.08], [6.97, 3.48, 13.86], [8.71, 5.23, 13.86], [6.95, 5.24, 15.62], [8.72, 3.47, 15.63], [8.7, 5.2, 17.35], [7.0, 3.5, 17.38], [8.68, 3.51, 19.22], [6.99, 5.21, 19.17], [6.97, 6.97, 6.77], [8.71, 8.71, 6.82], [6.97, 8.71, 8.53], [8.71, 6.97, 8.53], [8.71, 8.71, 10.33], [6.97, 6.97, 10.31], [8.71, 6.97, 12.08], [6.97, 8.71, 12.08], [6.97, 6.97, 13.86], [8.71, 8.71, 13.86], [6.95, 8.7, 15.62], [8.69, 6.97, 15.62], [8.69, 8.74, 17.35], [6.91, 6.97, 17.46], [8.75, 6.97, 18.94], [7.0, 8.73, 19.18], [0.11, 1.72, 34.3], [0.11, 4.34, 32.39], [0.11, 1.72, 30.53], [0.11, 4.34, 28.71], [0.11, 1.72, 26.84], [0.11, 4.35, 24.98], [0.11, 1.72, 23.24], [0.1, 4.18, 21.17], [5.34, 1.72, 34.3], [5.34, 4.34, 32.39], [5.34, 1.72, 30.53], [5.34, 4.34, 28.71], [5.34, 1.72, 26.84], [5.34, 4.32, 24.97], [5.33, 1.72, 23.07], [5.33, 4.49, 21.14], [7.95, 9.56, 34.3], [7.95, 1.72, 32.39], [7.95, 9.56, 30.53], [7.95, 1.72, 28.71], [7.95, 9.56, 26.84], [7.93, 1.72, 24.97], [7.94, 9.56, 23.15], [8.1, 1.72, 21.14], [0.11, 6.95, 34.3], [0.11, 9.56, 32.39], [0.11, 6.95, 30.53], [0.11, 9.56, 28.71], [0.11, 6.95, 26.84], [0.11, 9.55, 24.98], [0.11, 6.95, 23.11], [0.1, 9.72, 21.17], [2.72, 9.56, 34.3], [2.72, 1.72, 32.39], [2.72, 9.56, 30.53], [2.72, 1.72, 28.71], [2.72, 9.56, 26.84], [2.74, 1.72, 24.97], [2.72, 9.57, 23.15], [2.57, 1.72, 21.13], [5.34, 6.95, 34.3], [5.34, 9.56, 32.39], [5.34, 6.95, 30.53], [5.34, 9.56, 28.71], [5.34, 6.95, 26.84], [5.34, 9.58, 24.97], [5.34, 6.95, 23.24], [5.33, 9.41, 21.14], [7.95, 4.33, 34.3], [7.95, 6.95, 32.39], [7.95, 4.34, 30.53], [7.95, 6.95, 28.71], [7.95, 4.34, 26.84], [7.96, 6.95, 24.98], [7.94, 4.34, 23.15], [7.78, 6.95, 21.16], [2.72, 4.33, 34.3], [2.72, 6.95, 32.39], [2.72, 4.34, 30.53], [2.72, 6.95, 28.71], [2.72, 4.34, 26.84], [2.71, 6.95, 24.97], [2.72, 4.33, 23.15], [2.88, 6.95, 21.18]], "largest_force_eV_per_A": 0.064}, "run_times": ["structure search with the learned potential PET-MAD and D3 (208 atoms): 394 s on 16 vCPUs (AMD EPYC).", "r²SCAN+rVV10 relaxation of a slab in our DFT code, 5 runs (64 to 208 atoms): 146 to 8,433 s each on 16 vCPUs (AMD EPYC, Intel Xeon).", "r²SCAN+rVV10 single point of a slab in our DFT code, 3 runs (208 atoms): 5,634 to 6,223 s each on 60 vCPUs (Intel Xeon).", "r²SCAN+rVV10 relaxation of a slab in our DFT code, 2 runs (144 atoms): 199 to 278 s each on 16 vCPUs (AMD EPYC).", "r²SCAN+rVV10 single point of a slab in our DFT code, 2 runs (144 atoms): 514 to 596 s each on 16 vCPUs (AMD EPYC).", "r²SCAN+rVV10 single point of a slab in our DFT code, 2 runs (64 atoms): 171 to 390 s each on 16 vCPUs (AMD EPYC, Intel Xeon)."]}